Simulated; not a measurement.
{"formula": "La3RhPdPtSn3", "space_group": "P-6", "property": "Mössbauer parameters", "of": {"nucleus": "119Sn"}, "method": {"name": "r²SCAN", "program": "dft", "known_error": "In our tests its isomer shifts missed 27 measured ones by 0.12 mm/s on average, and its splittings were typically a quarter off, and too large for tin(II)."}, "notes": ["The parameters are for atoms at rest. Velocities are for the γ ray of 23.87 keV. The splitting has the sign of eQVzz, for the excited level's tabulated quadrupole moment Q of −132 mb (Stone, IAEA, INDC(NDS)-0833, 2021).", "The isomer shift is against CaSnO₃ or SnO₂, from the density at the nucleus by a straight line that is fitted to the measured shifts of 27 sites. How well it ranks similar crystals hasn't been tested.", "Spin–orbit coupling is left out, which can move the gradients at and beside Pt and Sn. In our tests it moved some heavy elements' by next to nothing, and Bi's in Bi₂Se₃ by over half.", "Where the asymmetry is near 1, the signs and Vzz's axis say little."], "structure": {"cell": {"a": 7.665, "c": 4.186}, "sites": [["La", "3j", 0.4159, 0.0034, 0], ["Rh", "1a", 0, 0, 0], ["Pd", "1d", "1/3", "2/3", 0.5], ["Pt", "1f", "2/3", "1/3", 0.5], ["Sn", "3k", 0.0029, 0.7586, 0.5]], "relaxed_in": "r²SCAN", "starting_structure": "a calculated one from the Open Quantum Materials Database"}, "values": {"sites": {"Sn": {"isomer_shift_mm_per_s": 1.79, "quadrupole_splitting_mm_per_s": -0.94, "Vzz_1e21_V_per_m2": 9.94, "asymmetry": 0.96, "Vzz_axis": "at right angles to c"}}}, "ground_state": {"method": "r²SCAN", "program": "dft", "energy_above_hull_meV_per_atom": 0, "magnetic_order": "none"}, "notes_on_the_results": {"notes": ["By Löwdin's projections, Sn's valence shell holds 1.36 s and 2.86 p electrons, of which the p orbital along the axis of Vzz holds 0.86 electrons, and the two across it 1.00 each on average. These counts move charge from anions to cations, so they compare only between sites with like neighbours, and to about 0.03 electron. In our tests an imbalance of under 0.2 electron followed the gradient poorly. In a few test crystals an s electron was worth about +3.6 mm/s of shift, and a p electron −0.4."]}, "run_times": {"this_property": ["r²SCAN single point with electric field gradients, 2 runs (9 atoms): 19 s (1,125 k-points) and 33 s (2,420 k-points) on 16 vCPUs (AMD EPYC).", "r²SCAN single point (9 atoms, 588 k-points): 55 s on 4 vCPUs (AMD EPYC).", "Together these used 18 vCPU-minutes."]}}